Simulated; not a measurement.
{"material": "amorphous Ge₀.₉Mg₀.₁O₁.₉ on Ga₂AsP", "family": "amorphous insulators on silicon, germanium and other cubic channels", "design": {"channel": "Ga2AsP", "host": "Ge", "guest": "Mg", "share": 0.1, "nitrogen": 0}, "what": "one periodic stack of amorphous Ge₀.₉Mg₀.₁O₁.₉ and Ga₂AsP(001), with two interfaces", "formula": "Ga48Mg5As20Ge43O103P20", "method": "A stack is periodic, with two abrupt interfaces on Ga₂AsP(001), and has no native oxide, interlayer, hydrogen or fixed charge. Both of the channel's faces end in Ga. The insulator has just enough extra anions to take the electrons of the faces' cut bonds. The channel is an unstrained, ordered cell of eight atoms, and not a random alloy. The insulator was melted and quenched between the faces by the learned potential PET-MAD, with every mass set to 25 u, under restraints that keep the channel whole, its back bonds free of anions, the anions apart and the film unpolarised. Then r²SCAN relaxed it for up to about eight steps at one k-point, with the channel's inner planes held, and lined up the two sides by the potentials at their atoms. The insulator's edges are medians over 6 cells of the glass alone, which PET-MAD quenched and r²SCAN relaxed. They are from PBE0 with 1/ε∞ of exact exchange, in one snapshot of PET-MAD's zero-point and 300 K vibrations. The channel's edges are HSE06's at r²SCAN's lattice, with the valence edge raised as spin–orbit coupling raises r²SCAN's. The code is our DFT code, but for the channel's lattice and spin–orbit shift and the glass's ε∞, which are VASP's.", "check_against_measurements": {"summary": "This method failed its check, against internal photoemission from one group on 12 channels and photoemission from seven groups on silicon. Between channels, a change in the insulator's conduction edge over the channel's valence edge was 0.68 eV off (root mean square), where 0.5 was allowed and predicting no change gives 0.70. A change of insulator was 0.69 eV off for electrons, against 0.64, and 0.87 for holes, against 0.92. Without silica, both were about twice as far off as predicting no change. Against internal photoemission, the conduction edges of insulators other than silica lay 0.5 eV too low on silicon, on average, and 0.5 eV too high on germanium. Barriers for holes were 0.7 eV too high on average, and Al₂O₃'s and HfO₂'s on silicon 0.9 to 2.3 eV too high. Nine of the alloy channels weren't compared, SiGe among them. The channel's gap, which the barrier for electrons subtracts, is unchecked, as are the density, the permittivity and the bonds.", "properties": {}}, "caveats": ["The potential feels no long-range field, and it sets where the ions near the interface end up, and so the interface's dipole. Melting eight pairs again in r²SCAN moved their mean barriers by up to 0.7 eV, and the standard errors leave that out.", "A stack has a gap if r²SCAN gives it over 0.3 eV at its one k-point. The others are averaged in, and the mean is unsound if they are the majority.", "By our own rule, a cell is partly crystallised if its cations' strongest Bragg peak is over half a perfect crystal's. Glassy ones have 0.15 to 0.4 of it, and some lie between.", "The hybrid's gaps of these glasses can miss those of real films by about 2 eV either way. Silica's is 9.9 eV against a measured 8.9 (Afanas'ev and Stesmans, 2000)."], "this_stack": {"electron_barrier_ev": -0.379, "hole_barrier_ev": 4.841, "r2scan_gap_at_one_k_point_ev": 0.536}, "mean_of_all_stacks": {"electron_barrier_ev": -0.108, "hole_barrier_ev": 4.573, "percent_with_a_gap": 100.0}, "partly_crystallised": false, "strongest_bragg_peak_of_the_cations": 0.2, "mean_atom_of_the_channel_faces": {"bonds_to_insulator_anions": 2.125, "bonds_to_insulator_cations": 0.062, "bonds_along_the_face": 0.0, "share_with_under_four_bonds": 0.062}, "largest_force_left_ev_angstrom": 0.147, "quench_ps": 13.8, "structure_from_learned_potential": {"lattice_angstrom": [[11.115, 0.0, 0.0], [0.0, 11.115, 0.0], [0.0, 0.0, 34.413]], "sites_fractional": [["Ga", 0.0194, 0.0362, 0.4167], ["Ga", 0.2412, 0.2424, 0.4096], ["Ga", 0.9657, 0.4597, 0.4067], ["Ga", 0.2711, 0.7722, 0.4009], ["Ga", 0.5497, 0.0525, 0.4078], ["Ga", 0.769, 0.2594, 0.4007], ["Ga", 0.5313, 0.5069, 0.4054], ["Ga", 0.7351, 0.7541, 0.3963], ["P", 0.1162, 0.3648, 0.3657], ["As", 0.3866, 0.1374, 0.3674], ["P", 0.1279, 0.8876, 0.3671], ["As", 0.3825, 0.6192, 0.3649], ["P", 0.6333, 0.3799, 0.3615], ["As", 0.8868, 0.1195, 0.363], ["P", 0.6229, 0.8944, 0.3629], ["As", 0.8846, 0.6291, 0.3657], ["Ga", 0.0048, 0.247, 0.3224], ["Ga", 0.2513, 0.0037, 0.326], ["Ga", 0.0129, 0.7592, 0.3253], ["Ga", 0.2439, 0.4964, 0.3256], ["Ga", 0.5072, 0.2578, 0.3234], ["Ga", 0.7524, 0.0044, 0.3224], ["Ga", 0.5029, 0.7514, 0.3237], ["Ga", 0.7512, 0.5078, 0.3232], ["P", 0.125, 0.125, 0.2826], ["As", 0.375, 0.375, 0.2826], ["P", 0.125, 0.625, 0.2826], ["As", 0.375, 0.875, 0.2826], ["P", 0.625, 0.125, 0.2826], ["As", 0.875, 0.375, 0.2826], ["P", 0.625, 0.625, 0.2826], ["As", 0.875, 0.875, 0.2826], ["Ga", 0.0044, 0.0, 0.2422], ["Ga", 0.2456, 0.25, 0.2422], ["Ga", 0.0044, 0.5, 0.2422], ["Ga", 0.2456, 0.75, 0.2422], ["Ga", 0.5044, 0.0, 0.2422], ["Ga", 0.7456, 0.25, 0.2422], ["Ga", 0.5044, 0.5, 0.2422], ["Ga", 0.7456, 0.75, 0.2422], ["P", 0.125, 0.375, 0.2019], ["As", 0.375, 0.125, 0.2019], ["P", 0.125, 0.875, 0.2019], ["As", 0.375, 0.625, 0.2019], ["P", 0.625, 0.375, 0.2019], ["As", 0.875, 0.125, 0.2019], ["P", 0.625, 0.875, 0.2019], ["As", 0.875, 0.625, 0.2019], ["Ga", 0.0044, 0.25, 0.1615], ["Ga", 0.2456, 0.0, 0.1615], ["Ga", 0.0044, 0.75, 0.1615], ["Ga", 0.2456, 0.5, 0.1615], ["Ga", 0.5044, 0.25, 0.1615], ["Ga", 0.7456, 0.0, 0.1615], ["Ga", 0.5044, 0.75, 0.1615], ["Ga", 0.7456, 0.5, 0.1615], ["P", 0.125, 0.125, 0.1211], ["As", 0.375, 0.375, 0.1211], ["P", 0.125, 0.625, 0.1211], ["As", 0.375, 0.875, 0.1211], ["P", 0.625, 0.125, 0.1211], ["As", 0.875, 0.375, 0.1211], ["P", 0.625, 0.625, 0.1211], ["As", 0.875, 0.875, 0.1211], ["Ga", 0.9968, 0.006, 0.0799], ["Ga", 0.246, 0.247, 0.0817], ["Ga", 0.0128, 0.4941, 0.0791], ["Ga", 0.2463, 0.7437, 0.0804], ["Ga", 0.5068, 0.9982, 0.0823], ["Ga", 0.7519, 0.2448, 0.08], ["Ga", 0.5133, 0.5015, 0.0776], ["Ga", 0.7504, 0.7445, 0.0792], ["P", 0.1337, 0.3617, 0.0376], ["As", 0.3819, 0.129, 0.0448], ["P", 0.122, 0.8725, 0.0438], ["As", 0.3787, 0.6264, 0.0366], ["P", 0.6463, 0.3758, 0.0366], ["As", 0.8846, 0.1388, 0.0351], ["P", 0.6188, 0.8716, 0.0402], ["As", 0.8983, 0.6317, 0.0402], ["Ga", 0.0483, 0.2736, 0.9778], ["Ga", 0.255, 0.989, 0.0088], ["Ga", 0.9908, 0.7961, 0.9932], ["Ga", 0.2807, 0.465, 1.0], ["Ga", 0.5048, 0.2556, 0.0029], ["Ga", 0.7089, 0.0368, 0.0098], ["Ga", 0.469, 0.7864, 0.9969], ["Ga", 0.8041, 0.4859, 0.9989], ["O", 0.0814, 0.1772, 0.5872], ["O", 0.9467, 0.2232, 0.868], ["O", 0.0699, 0.0317, 0.7454], ["Ge", 0.6388, 0.2159, 0.8649], ["Ge", 0.2634, 0.7662, 0.7238], ["O", 0.5561, 0.4296, 0.8196], ["Ge", 0.0487, 0.9274, 0.9116], ["O", 0.1717, 0.2901, 0.9357], ["O", 0.3334, 0.4784, 0.6426], ["O", 0.5705, 0.4259, 0.6433], ["Ge", 0.5064, 0.9604, 0.8451], ["Ge", 0.1757, 0.5034, 0.8564], ["Ge", 0.4703, 0.5301, 0.6233], ["O", 0.8016, 0.6977, 0.5837], ["O", 0.934, 0.1252, 0.6507], ["O", 0.3243, 0.4496, 0.8702], ["Ge", 0.58, 0.7621, 0.9047], ["O", 0.9385, 0.2882, 0.7835], ["O", 0.1765, 0.6445, 0.8344], ["O", 0.072, 0.8056, 0.8813], ["O", 0.4176, 0.9, 0.6552], ["O", 0.9273, 0.2658, 0.5257], ["O", 0.8807, 0.7043, 0.7284], ["O", 0.2342, 0.6926, 0.4466], ["Mg", 0.4777, 0.0231, 0.9451], ["O", 0.7918, 0.2598, 0.5971], ["O", 0.9158, 0.3809, 0.6635], ["O", 0.9064, 0.9887, 0.9001], ["O", 0.2624, 0.4894, 0.4967], ["O", 0.9378, 0.1669, 0.4445], ["O", 0.4619, 0.5247, 0.5731], ["O", 0.9675, 0.6653, 0.9454], ["O", 0.3706, 0.2964, 0.6994], ["O", 0.7347, 0.8234, 0.4514], ["O", 0.1576, 0.0387, 0.9001], ["O", 0.3776, 0.9166, 0.9789], ["Ge", 0.8599, 0.8866, 0.4802], ["O", 0.5264, 0.674, 0.8658], ["Ge", 0.0251, 0.0562, 0.6141], ["O", 0.7359, 0.5679, 0.9584], ["O", 0.042, 0.5175, 0.4499], ["O", 0.7533, 0.5549, 0.6815], ["O", 0.982, 0.5875, 0.5323], ["O", 0.2992, 0.1437, 0.7651], ["O", 0.5335, 0.0156, 0.4621], ["O", 0.8603, 0.7859, 0.5177], ["O", 0.3871, 0.3849, 0.7787], ["Ge", 0.4933, 0.7715, 0.6739], ["Ge", 0.8278, 0.6301, 0.5371], ["O", 0.6884, 0.6161, 0.5047], ["Ge", 0.0489, 0.4458, 0.6491], ["O", 0.5172, 0.3085, 0.8801], ["O", 0.1661, 0.9783, 0.6202], ["O", 0.3951, 0.8706, 0.4181], ["O", 0.1682, 0.1065, 0.9822], ["Ge", 0.2636, 0.9414, 0.6571], ["Ge", 0.9094, 0.7944, 0.6047], ["O", 0.5713, 0.0986, 0.838], ["Ge", 0.6621, 0.425, 0.6845], ["O", 0.677, 0.2716, 0.5192], ["O", 0.5857, 0.4415, 0.7298], ["O", 0.4979, 0.7797, 0.4894], ["Ge", 0.0532, 0.3913, 0.7782], ["Ge", 0.2322, 0.2156, 0.5758], ["O", 0.1695, 0.1042, 0.4346], ["O", 0.1554, 0.6736, 0.7453], ["Ge", 0.5502, 0.6983, 0.8157], ["Ge", 0.2811, 0.1061, 0.8188], ["O", 0.1897, 0.8257, 0.683], ["O", 0.1493, 0.3319, 0.6609], ["O", 0.4011, 0.7036, 0.7098], ["Ge", 0.1917, 0.5463, 0.4527], ["O", 0.9702, 0.9032, 0.446], ["Ge", 0.8802, 0.2072, 0.8223], ["Ge", 0.9456, 0.1451, 0.4938], ["O", 0.9153, 0.6582, 0.83], ["O", 0.0671, 0.4953, 0.8925], ["O", 0.0499, 0.8464, 0.7994], ["O", 0.1277, 0.0887, 0.8213], ["O", 0.1935, 0.5437, 0.9615], ["Ge", 0.2229, 0.0269, 0.7354], ["O", 0.7668, 0.4726, 0.549], ["O", 0.8314, 0.3899, 0.4244], ["Ge", 0.8819, 0.1436, 0.9073], ["Ge", 0.4224, 0.903, 0.4664], ["O", 0.9733, 0.5164, 0.7589], ["O", 0.7218, 0.164, 0.9045], ["O", 0.3707, 0.1485, 0.927], ["Ge", 0.373, 0.3831, 0.4729], ["Mg", 0.6048, 0.4419, 0.5148], ["O", 0.0818, 0.0803, 0.5077], ["O", 0.6214, 0.647, 0.4241], ["Ge", 0.7752, 0.7094, 0.6862], ["O", 0.2968, 0.9577, 0.4899], ["O", 0.7355, 0.2669, 0.8282], ["Ge", 0.424, 0.3641, 0.8383], ["O", 0.3536, 0.9753, 0.833], ["Ge", 0.6282, 0.7156, 0.4708], ["O", 0.5152, 0.6754, 0.6351], ["Ge", 0.7975, 0.3164, 0.5493], ["Mg", 0.662, 0.1311, 0.4835], ["Ge", 0.3032, 0.3257, 0.653], ["O", 0.3283, 0.2108, 0.6187], ["O", 0.5266, 0.9159, 0.8947], ["O", 0.0539, 0.7365, 0.5978], ["O", 0.5691, 0.855, 0.813], ["O", 0.4013, 0.3656, 0.9762], ["Ge", 0.0443, 0.7367, 0.8372], ["O", 0.6611, 0.6169, 0.7882], ["O", 0.6389, 0.7886, 0.695], ["Ge", 0.0223, 0.6232, 0.723], ["O", 0.3198, 0.2324, 0.463], ["Ge", 0.2298, 0.1025, 0.4883], ["O", 0.2932, 0.8958, 0.7527], ["O", 0.6597, 0.1654, 0.4275], ["O", 0.0802, 0.8841, 0.9585], ["O", 0.513, 0.4436, 0.4557], ["Ge", 0.0509, 0.528, 0.9421], ["O", 0.886, 0.0553, 0.806], ["O", 0.9261, 0.9491, 0.5938], ["O", 0.1353, 0.3983, 0.8207], ["O", 0.866, 0.7885, 0.6544], ["O", 0.2841, 0.4301, 0.4287], ["O", 0.4324, 0.3811, 0.5215], ["O", 0.2351, 0.6079, 0.5624], ["O", 0.2271, 0.3716, 0.5699], ["O", 0.8291, 0.8231, 0.9779], ["Ge", 0.0275, 0.9984, 0.7939], ["O", 0.8195, 0.0349, 0.499], ["O", 0.0319, 0.4837, 0.6012], ["O", 0.1538, 0.3457, 0.7419], ["O", 0.2938, 0.1474, 0.5354], ["Ge", 0.3043, 0.3034, 0.7446], ["O", 0.3314, 0.2337, 0.8406], ["O", 0.2595, 0.0684, 0.6888], ["Ge", 0.8064, 0.7015, 0.9461], ["Ge", 0.3232, 0.4782, 0.5489], ["O", 0.4373, 0.6246, 0.7878], ["O", 0.5898, 0.1151, 0.9804], ["Ge", 0.0813, 0.603, 0.5717], ["O", 0.9362, 0.18, 0.9521], ["O", 0.9571, 0.4249, 0.9685], ["Ge", 0.8423, 0.2547, 0.6453], ["Mg", 0.8358, 0.6263, 0.7832], ["O", 0.7375, 0.7561, 0.9035], ["O", 0.0602, 0.579, 0.677], ["Ge", 0.5318, 0.4987, 0.7736], ["Ge", 0.2155, 0.1368, 0.9348], ["O", 0.5301, 0.7325, 0.9504], ["Mg", 0.362, 0.3311, 0.9214], ["O", 0.722, 0.2782, 0.6796]]}, "structure_after_r2scan": {"lattice_angstrom": [[11.115, 0.0, 0.0], [0.0, 11.115, 0.0], [0.0, 0.0, 34.413]], "sites_fractional": [["Ga", 0.0045, 0.021, 0.4137], ["Ga", 0.2274, 0.2229, 0.4062], ["Ga", 0.9577, 0.454, 0.407], ["Ga", 0.2632, 0.7678, 0.3983], ["Ga", 0.5424, 0.0399, 0.4056], ["Ga", 0.7617, 0.2526, 0.4007], ["Ga", 0.5199, 0.4986, 0.403], ["Ga", 0.7294, 0.7447, 0.3949], ["P", 0.1109, 0.359, 0.3664], ["As", 0.3823, 0.13, 0.3661], ["P", 0.1213, 0.8832, 0.3654], ["As", 0.3763, 0.6151, 0.3635], ["P", 0.6294, 0.3743, 0.3611], ["As", 0.8801, 0.1166, 0.3619], ["P", 0.6208, 0.8871, 0.3617], ["As", 0.881, 0.6227, 0.3654], ["Ga", 0.0016, 0.2437, 0.3219], ["Ga", 0.2471, 0.0004, 0.3249], ["Ga", 0.0085, 0.7543, 0.3243], ["Ga", 0.2392, 0.4916, 0.3251], ["Ga", 0.504, 0.2534, 0.3228], ["Ga", 0.7482, 0.0007, 0.3216], ["Ga", 0.5001, 0.7475, 0.3231], ["Ga", 0.7471, 0.504, 0.3229], ["P", 0.125, 0.125, 0.2826], ["As", 0.375, 0.375, 0.2826], ["P", 0.125, 0.625, 0.2826], ["As", 0.375, 0.875, 0.2826], ["P", 0.625, 0.125, 0.2826], ["As", 0.875, 0.375, 0.2826], ["P", 0.625, 0.625, 0.2826], ["As", 0.875, 0.875, 0.2826], ["Ga", 0.0044, 0.0, 0.2422], ["Ga", 0.2456, 0.25, 0.2422], ["Ga", 0.0044, 0.5, 0.2422], ["Ga", 0.2456, 0.75, 0.2422], ["Ga", 0.5044, 0.0, 0.2422], ["Ga", 0.7456, 0.25, 0.2422], ["Ga", 0.5044, 0.5, 0.2422], ["Ga", 0.7456, 0.75, 0.2422], ["P", 0.125, 0.375, 0.2019], ["As", 0.375, 0.125, 0.2019], ["P", 0.125, 0.875, 0.2019], ["As", 0.375, 0.625, 0.2019], ["P", 0.625, 0.375, 0.2019], ["As", 0.875, 0.125, 0.2019], ["P", 0.625, 0.875, 0.2019], ["As", 0.875, 0.625, 0.2019], ["Ga", 0.0044, 0.25, 0.1615], ["Ga", 0.2456, 0.0, 0.1615], ["Ga", 0.0044, 0.75, 0.1615], ["Ga", 0.2456, 0.5, 0.1615], ["Ga", 0.5044, 0.25, 0.1615], ["Ga", 0.7456, 0.0, 0.1615], ["Ga", 0.5044, 0.75, 0.1615], ["Ga", 0.7456, 0.5, 0.1615], ["P", 0.125, 0.125, 0.1211], ["As", 0.375, 0.375, 0.1211], ["P", 0.125, 0.625, 0.1211], ["As", 0.375, 0.875, 0.1211], ["P", 0.625, 0.125, 0.1211], ["As", 0.875, 0.375, 0.1211], ["P", 0.625, 0.625, 0.1211], ["As", 0.875, 0.875, 0.1211], ["Ga", 0.9978, 0.0065, 0.081], ["Ga", 0.2426, 0.2494, 0.0823], ["Ga", 0.0113, 0.4948, 0.0803], ["Ga", 0.2446, 0.7449, 0.0818], ["Ga", 0.5059, 0.999, 0.0819], ["Ga", 0.7478, 0.249, 0.0805], ["Ga", 0.509, 0.5033, 0.0784], ["Ga", 0.7482, 0.7463, 0.0788], ["P", 0.1213, 0.3586, 0.0391], ["As", 0.3761, 0.1282, 0.045], ["P", 0.1181, 0.8709, 0.0452], ["As", 0.3724, 0.6294, 0.037], ["P", 0.6372, 0.376, 0.0372], ["As", 0.8781, 0.1359, 0.0362], ["P", 0.6169, 0.8731, 0.038], ["As", 0.8923, 0.6258, 0.0395], ["Ga", 0.0135, 0.2477, 0.9832], ["Ga", 0.253, 0.9851, 0.0105], ["Ga", 0.9843, 0.788, 0.9972], ["Ga", 0.2659, 0.4677, 0.0048], ["Ga", 0.4928, 0.2588, 0.0033], ["Ga", 0.7, 0.0442, 0.0079], ["Ga", 0.4635, 0.7862, 0.9962], ["Ga", 0.7909, 0.4793, 0.9994], ["O", 0.0579, 0.1517, 0.5839], ["O", 0.9353, 0.1981, 0.8701], ["O", 0.0505, 0.0151, 0.7466], ["Ge", 0.6328, 0.1844, 0.8631], ["Ge", 0.2321, 0.7444, 0.7231], ["O", 0.5186, 0.3948, 0.8159], ["Ge", 0.0481, 0.8978, 0.9127], ["O", 0.128, 0.2668, 0.9384], ["O", 0.2946, 0.4526, 0.6413], ["O", 0.5275, 0.3997, 0.6449], ["Ge", 0.4948, 0.9391, 0.8433], ["Ge", 0.1601, 0.4795, 0.8554], ["Ge", 0.4328, 0.5062, 0.6234], ["O", 0.7719, 0.6798, 0.5804], ["O", 0.9053, 0.1033, 0.6469], ["O", 0.3048, 0.4247, 0.8751], ["Ge", 0.5637, 0.7466, 0.9052], ["O", 0.9285, 0.2626, 0.7844], ["O", 0.1657, 0.619, 0.8332], ["O", 0.0768, 0.7834, 0.8798], ["O", 0.387, 0.8759, 0.6557], ["O", 0.9086, 0.2487, 0.5247], ["O", 0.8494, 0.6667, 0.726], ["O", 0.2211, 0.701, 0.4457], ["Mg", 0.4621, 0.0342, 0.9453], ["O", 0.7661, 0.245, 0.5948], ["O", 0.8899, 0.3553, 0.6636], ["O", 0.9055, 0.9563, 0.9002], ["O", 0.2496, 0.4918, 0.4954], ["O", 0.925, 0.1523, 0.4431], ["O", 0.4307, 0.5032, 0.5735], ["O", 0.9545, 0.6376, 0.9389], ["O", 0.3459, 0.2575, 0.693], ["O", 0.7196, 0.8138, 0.4503], ["O", 0.1486, 0.0171, 0.9016], ["O", 0.3731, 0.9172, 0.9783], ["Ge", 0.8472, 0.8709, 0.4787], ["O", 0.5114, 0.6555, 0.8664], ["Ge", 0.9989, 0.0335, 0.6111], ["O", 0.7217, 0.5618, 0.9593], ["O", 0.0318, 0.5205, 0.4492], ["O", 0.7204, 0.5306, 0.673], ["O", 0.9571, 0.5638, 0.5315], ["O", 0.2854, 0.1258, 0.7617], ["O", 0.5199, 0.005, 0.4605], ["O", 0.8478, 0.7662, 0.5153], ["O", 0.3522, 0.3979, 0.7627], ["Ge", 0.4618, 0.7464, 0.6742], ["Ge", 0.8043, 0.6125, 0.5341], ["O", 0.6692, 0.602, 0.5017], ["Ge", 0.0233, 0.417, 0.6479], ["O", 0.5225, 0.2805, 0.8828], ["O", 0.1371, 0.9516, 0.6181], ["O", 0.3893, 0.8652, 0.4145], ["O", 0.1475, 0.0847, 0.9834], ["Ge", 0.2317, 0.9146, 0.6557], ["Ge", 0.8797, 0.7709, 0.6031], ["O", 0.5566, 0.0786, 0.8341], ["Ge", 0.6317, 0.4014, 0.6827], ["O", 0.6585, 0.2526, 0.5163], ["O", 0.5783, 0.4248, 0.7306], ["O", 0.4811, 0.7666, 0.4864], ["Ge", 0.0413, 0.3656, 0.7769], ["Ge", 0.2064, 0.1952, 0.5704], ["O", 0.1577, 0.0852, 0.4317], ["O", 0.1225, 0.6549, 0.7447], ["Ge", 0.5356, 0.6747, 0.8161], ["Ge", 0.2732, 0.0918, 0.8164], ["O", 0.1585, 0.7988, 0.6814], ["O", 0.1201, 0.298, 0.6576], ["O", 0.3686, 0.6778, 0.7096], ["Ge", 0.1809, 0.5539, 0.4516], ["O", 0.9539, 0.8881, 0.4433], ["Ge", 0.8716, 0.1861, 0.8241], ["Ge", 0.9301, 0.1296, 0.4921], ["O", 0.9074, 0.6419, 0.8272], ["O", 0.0499, 0.4632, 0.8904], ["O", 0.0475, 0.8303, 0.7999], ["O", 0.1197, 0.0772, 0.8204], ["O", 0.1839, 0.5017, 0.9559], ["Ge", 0.2013, 0.0097, 0.7341], ["O", 0.7426, 0.4546, 0.5454], ["O", 0.8265, 0.3805, 0.4256], ["Ge", 0.8708, 0.1087, 0.9077], ["Ge", 0.409, 0.8921, 0.4634], ["O", 0.954, 0.4876, 0.7586], ["O", 0.7109, 0.1147, 0.9003], ["O", 0.3445, 0.1564, 0.9282], ["Ge", 0.3545, 0.3812, 0.4692], ["Mg", 0.5877, 0.4213, 0.5084], ["O", 0.0669, 0.0651, 0.5053], ["O", 0.6124, 0.6373, 0.4213], ["Ge", 0.7444, 0.6811, 0.6838], ["O", 0.2821, 0.9448, 0.4866], ["O", 0.7274, 0.2476, 0.8282], ["Ge", 0.4178, 0.3393, 0.8495], ["O", 0.3429, 0.9596, 0.8295], ["Ge", 0.6126, 0.7047, 0.4679], ["O", 0.4781, 0.6512, 0.6351], ["Ge", 0.7765, 0.2998, 0.5466], ["Mg", 0.6485, 0.1132, 0.481], ["Ge", 0.2739, 0.2963, 0.6486], ["O", 0.3025, 0.1887, 0.6129], ["O", 0.5109, 0.901, 0.8932], ["O", 0.0229, 0.7094, 0.5985], ["O", 0.5545, 0.8315, 0.8117], ["O", 0.381, 0.3657, 0.9802], ["Ge", 0.0372, 0.717, 0.8364], ["O", 0.6422, 0.5867, 0.7904], ["O", 0.6087, 0.7598, 0.6943], ["Ge", 0.9949, 0.5943, 0.7218], ["O", 0.2914, 0.233, 0.4595], ["Ge", 0.2124, 0.0882, 0.4841], ["O", 0.2702, 0.8761, 0.7496], ["O", 0.6532, 0.1517, 0.4255], ["O", 0.0819, 0.8467, 0.9583], ["O", 0.5016, 0.4302, 0.4531], ["Ge", 0.032, 0.4995, 0.9404], ["O", 0.8759, 0.0334, 0.8088], ["O", 0.8985, 0.9254, 0.5923], ["O", 0.1274, 0.3763, 0.8183], ["O", 0.8333, 0.7648, 0.6528], ["O", 0.2759, 0.4454, 0.427], ["O", 0.4118, 0.3701, 0.5181], ["O", 0.207, 0.5851, 0.5641], ["O", 0.1974, 0.3505, 0.564], ["O", 0.8302, 0.8115, 0.9751], ["Ge", 0.0176, 0.9809, 0.7958], ["O", 0.8061, 0.0181, 0.498], ["O", 0.0019, 0.458, 0.6006], ["O", 0.1306, 0.3135, 0.7387], ["O", 0.277, 0.1319, 0.531], ["Ge", 0.2848, 0.2843, 0.7381], ["O", 0.3233, 0.2255, 0.8331], ["O", 0.2241, 0.0438, 0.686], ["Ge", 0.801, 0.6884, 0.9447], ["Ge", 0.2978, 0.4608, 0.5462], ["O", 0.4195, 0.6092, 0.788], ["O", 0.5806, 0.122, 0.979], ["Ge", 0.0534, 0.5781, 0.5714], ["O", 0.9042, 0.1547, 0.9533], ["O", 0.9366, 0.4063, 0.9696], ["Ge", 0.8147, 0.2337, 0.6429], ["Mg", 0.8155, 0.5942, 0.7843], ["O", 0.7212, 0.7439, 0.9037], ["O", 0.043, 0.5462, 0.6773], ["Ge", 0.4952, 0.4747, 0.7715], ["Ge", 0.1934, 0.1219, 0.9364], ["O", 0.5039, 0.7153, 0.9494], ["Mg", 0.2858, 0.353, 0.933], ["O", 0.6918, 0.2555, 0.676]]}, "definitions": "The barrier for holes is the channel's valence edge less the insulator's, and that for electrons is the insulator's conduction edge less the channel's. By our own rule, the glass's valence edge passes over one filled level for every 20 anions, which in oxides usually puts it 0.2 to 0.7 eV under the highest, and with nitrogen can put it further. Its conduction edge passes over up to as many empty levels that are spread over fewer than ten atoms.", "run_times": ["r²SCAN and HSE06 on the channel's crystal in our DFT code (8 atoms): 49 s on 16 vCPUs (AMD EPYC).", "melt, quench and vibrations of the glass with PET-MAD, 6 runs (116 atoms): 2,576 to 3,053 s each on 4 vCPUs (AMD EPYC).", "r²SCAN relaxation of the glass in our DFT code, 6 runs (116 atoms): 198 to 528 s each on 16 vCPUs (AMD EPYC, Intel Xeon).", "levels of the glass in our DFT code, once with HSE06 and twice with dielectric-dependent PBE0, 6 runs (116 atoms): 455 to 645 s each on 16 vCPUs (AMD EPYC).", "melt and quench of the insulator on the channel with PET-MAD, 10 runs (239 atoms): 1,155 to 1,737 s each on 16 vCPUs (AMD EPYC).", "r²SCAN relaxation of the stack in our DFT code, 10 runs (239 atoms): 249 to 513 s each on 16 vCPUs (AMD EPYC, Intel Xeon)."]}